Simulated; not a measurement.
{"formula": "Zn5SeS4", "space_group": "I-4m2", "property": "Seebeck coefficient against doping and temperature", "of": {"carriers": "holes"}, "method": {"name": "Boltzmann equation at a constant relaxation time, on r²SCAN's bands with spin–orbit coupling", "program": "The DFT code and BoltzTraP2 26.3.1", "known_error": "In our only tests with gaps over 1 eV in r²SCAN, on three oxides and TiCoSb, whose gaps reach 2.2 eV, it fell short of all 14 measured coefficients, typically by a third. Our checks add no k-points between the lines that a note describes, so a value can occasionally be off by several times what they show, above all where many bands cross near an edge, as in a supercell."}, "notes": ["Each mass is that of one parabolic band with as many holes and the same conductivity or Seebeck coefficient.", "The values without an axis are for grains of all orientations side by side.", "While one sign of carrier conducts, the coefficient depends on how the relaxation time changes with energy, and not on its length. The second set of values has scattering in proportion to the density of states, which in doped crystals missed measurements by more, nearly always falling short, and sometimes had the wrong sign.", "Doping only moves the Fermi level in the static crystal's bands, which is crude at 10²¹ per cm³. Phonon drag and polarons are left out, and whether the crystal can be so doped or so heated isn't calculated.", "The remaining notes are on the crystal's structure and ground state.", "The gap in r²SCAN is typically 20 to 30% too narrow, by our tests."], "caution": "Some of these results are doubtful; see the notes after them.", "values": {"net_doping_per_cm3": [1e+18, 1e+19, 1e+20, 1e+21], "seebeck_coefficient_microvolt_per_K": {"300 K": [511, 322, 168, 64], "600 K": [653, 456, 269, 116], "900 K": [722, 524, 330, 156]}, "seebeck_coefficient_with_scattering_by_density_of_states_microvolt_per_K": {"300 K": [388, 200, 72, 41], "600 K": [537, 342, 171, 75], "900 K": [626, 428, 243, 107]}, "seebeck_coefficient_by_axis_microvolt_per_K": {"a": {"300 K": [515, 326, 175, 65], "600 K": [660, 463, 276, 117], "900 K": [726, 528, 334, 156]}, "c": {"300 K": [496, 303, 133, 51], "600 K": [611, 413, 226, 107], "900 K": [692, 495, 304, 159]}}, "conductivity_over_relaxation_time_1e18_per_ohm_m_s": {"300 K": [0.031, 0.3, 2.6, 22], "600 K": [0.025, 0.25, 2.4, 22], "900 K": [0.023, 0.23, 2.3, 22]}, "conductivity_over_relaxation_time_by_axis_1e18_per_ohm_m_s": {"a": {"300 K": [0.037, 0.36, 3.2, 30], "600 K": [0.032, 0.31, 3.1, 29], "900 K": [0.03, 0.3, 3.0, 29]}, "c": {"300 K": [0.018, 0.17, 1.4, 6.2], "600 K": [0.011, 0.11, 0.98, 6.3], "900 K": [0.0085, 0.085, 0.81, 6.6]}}, "fermi_level_below_the_valence_band_top_eV": {"300 K": [-0.08, -0.01, 0.06, 0.21], "600 K": [-0.24, -0.12, 0.01, 0.2], "900 K": [-0.42, -0.24, -0.06, 0.18]}, "conductivity_mass_in_electron_masses": {"300 K": [0.92, 0.95, 1.1, 1.3], "600 K": [1.1, 1.1, 1.2, 1.3], "900 K": [1.2, 1.2, 1.2, 1.3]}, "seebeck_mass_in_electron_masses": {"300 K": [1.1, 1.2, 1.5, 2.2], "600 K": [1.7, 1.7, 1.8, 2.2], "900 K": [2.0, 2.0, 2.0, 2.2]}, "highest_power_factor_over_relaxation_time_1e10_W_per_m_K2_s": {"300 K": 9.1, "600 K": 29, "900 K": 53}, "doping_at_that_power_factor_per_cm3": {"300 K": 7e+20, "600 K": 1e+21, "900 K": 1e+21}, "seebeck_coefficient_at_that_power_factor_microvolt_per_K": {"300 K": 77, "600 K": 116, "900 K": 156}, "with_a_coefficient_of_at_least_100_microvolt_per_K": {"highest_power_factor_over_relaxation_time_1e10_W_per_m_K2_s": {"300 K": 8.9}, "doping_at_that_power_factor_per_cm3": {"300 K": 4e+20}, "seebeck_coefficient_at_that_power_factor_microvolt_per_K": {"300 K": 101}}, "gap_of_these_bands_eV": 2.36}, "structure": {"cell": {"a": 3.851, "c": 27.201}, "sites": [["Zn", "2a", 0, 0, 0], ["Zn", "4e", 0, 0, 0.1957], ["Zn", "4e", 0, 0, 0.4022], ["Se", "2c", 0, 0.5, 0.25], ["S", "4f", 0, 0.5, 0.0489], ["S", "4f", 0, 0.5, 0.6468]], "relaxed_in": "r²SCAN", "starting_structure": "a calculated one from the Materials Project"}, "ground_state": {"method": "r²SCAN", "program": "dft", "energy_above_hull_meV_per_atom": 6, "magnetic_order": "none"}, "notes_on_the_results": {"notes": ["The bands have a gap of 2.36 eV, against a gap of 2.43 eV without spin–orbit coupling.", "The sums count the calculated bands' states within 1.2 eV of the band edges, with BoltzTraP2's limit on the Fermi function's argument (fd._FD_XMAX) set to 60. For the second set, our script finds the mean squared velocity at each energy in bins of 0.005 meV, on up to eight randomly shifted k-meshes.", "BoltzTraP2 interpolated the bands from 422 k-points that symmetry leaves distinct, and misses further points near the edges by about 1 meV. The crystal's lattice planes lie up to 13.6 Å apart, so each k-point near a band edge was put on a line of 16 across the zone, at right angles to those planes. As a check, the sums were repeated with lines of half as many, and with a Fourier series that is smoother from one line to the next, each time with other random shifts. That changes the given tables of Seebeck coefficients and conductivities by 2% or less, with a coefficient's size taken as at least 86 μV/K and at most 500.", "The highest power factor is sought among the dopings of 10¹⁷ to 10²¹ per cm³ that give the coefficient the carriers' own sign, and leave the Fermi level within 0.5 eV of the gap. At 600 and 900 K it is still rising at one of those limits. At 300 K its coefficient is under 100 μV/K in size, so the carriers' own conduction of heat would leave a poor thermoelectric."]}, "run_times": {"this_property": ["r²SCAN+SOC single point with band energies, 3 runs (10 atoms, 49 k-points): from 15 s (bands at 30 k-points) to 24 s (bands at 73 k-points) on 16 vCPUs (Intel Xeon), summing to 55 s.", "r²SCAN+SOC single point with band energies (10 atoms, 49 k-points, bands at 3 k-points): 17 s on 4 vCPUs (Intel Xeon).", "r²SCAN+SOC single point with band energies, 2 runs (10 atoms, 49 k-points): 2.5 min (bands at 156 k-points) and 2.9 min (bands at 157 k-points) on 4 vCPUs (Intel Xeon).", "BoltzTraP2, band interpolation and Boltzmann transport, 3 runs (10 atoms, 20 bands): from 44 s (238 irreducible k-points) to 56 s (422 irreducible k-points) on 4 vCPUs (AMD EPYC), summing to 2.5 min.", "Together these used 48 vCPU-minutes."]}}